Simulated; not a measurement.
{"formula": "Cs2WS4", "space_group": "Pnma", "property": "dielectric response", "method": {"name": "r²SCAN perturbation theory for the field, and r²SCAN+rVV10 finite displacements for the vibrations, at 0 K", "program": "dft", "known_error": "In our tests against measurements, in r²SCAN, electronic permittivities under 5, in transition metals' compounds, were typically 10% off (4 crystals), and static ones under 20 were 4% off (85, mostly measured at room temperature)."}, "notes": ["The indices and the reflectance, at normal incidence, hold well below the gap and above the vibrations, and the polarisability is by Clausius and Mossotti's relation. A single permittivity is a mean over directions, and the single index and the reflectance follow from the mean electronic permittivity. The principal indices are listed lowest first, and the birefringence is their spread.", "Tensors have x along a and y in the plane of a and b, and a Born tensor is that of the atom at its site's listed position, with a row for each direction of the field. An element's sites are numbered in the structure's order.", "The listed frequencies are harmonic, at Γ and transverse, with each degenerate set given once. Stability away from Γ wasn't calculated.", "The values leave out spin–orbit coupling.", "The remaining notes are on the crystal's structure and ground state.", "The gap in r²SCAN+rVV10 is typically 20 to 30% too narrow, by our tests."], "values": {"static_permittivity": 6.26, "electronic_permittivity": 3.79, "ionic_permittivity": 2.48, "refractive_index": 1.95, "principal_refractive_indices": [1.93, 1.942, 1.967], "birefringence": 0.036, "reflectance_below_the_gap": 0.103, "electronic_polarisability_Å3_per_formula_unit": 26.5, "static_permittivity_tensor": [[5.99, 0, 0], [0, 6.52, 0], [0, 0, 6.28]], "electronic_permittivity_tensor": [[3.73, 0, 0], [0, 3.87, 0], [0, 0, 3.77]], "born_charges_e": [{"site": "Cs1", "mean": 1.41, "tensor": [[1.3, 0, 0.07], [0, 1.48, 0], [0.11, 0, 1.44]]}, {"site": "Cs2", "mean": 1.31, "tensor": [[1.43, 0, -0.02], [0, 1.25, 0], [0.01, 0, 1.25]]}, {"site": "W", "mean": 2.37, "tensor": [[2.39, 0, 0.07], [0, 2.48, 0], [0.06, 0, 2.24]]}, {"site": "S1", "mean": -1.27, "tensor": [[-0.6, 0, -0.47], [0, -0.58, 0], [-0.37, 0, -2.64]]}, {"site": "S2", "mean": -1.27, "tensor": [[-2.7, 0, -0.23], [0, -0.5, 0], [-0.3, 0, -0.6]]}, {"site": "S3", "mean": -1.28, "tensor": [[-0.91, -0.66, 0.39], [-0.74, -2.07, 0.77], [0.3, 0.71, -0.85]]}], "infrared_active_frequencies_cm-1": [32, 47, 49, 51, 52, 62, 64, 64, 65, 68, 79, 84, 87, 91, 94, 94, 178, 178, 178, 179, 181, 181, 190, 191, 458, 467, 467, 473, 489, 491, 492], "permittivity_that_each_adds": [0.03, 0.07, 0.11, 0.12, 0.08, 0.02, 0.32, 0.0, 0.11, 0.44, 0.32, 0.28, 0.1, 0.04, 0.01, 0.05, 0.0, 0.01, 0.01, 0.01, 0.0, 0.0, 0.01, 0.0, 0.11, 0.02, 0.12, 0.08, 0.0, 0.0, 0.0], "other_optical_frequencies_cm-1": [23, 29, 29, 35, 35, 38, 47, 47, 48, 48, 50, 53, 55, 64, 65, 65, 65, 65, 67, 75, 77, 78, 80, 82, 91, 92, 96, 97, 99, 178, 179, 179, 180, 180, 181, 181, 181, 182, 182, 189, 190, 463, 465, 466, 467, 469, 469, 476, 491, 492], "highest_polar_longitudinal_frequency_cm-1": 494}, "structure": {"cell": {"a": 10.023, "b": 7.22, "c": 12.746}, "sites": [["Cs", "4c", 0.0371, 0.25, 0.1687], ["Cs", "4c", 0.3409, 0.25, 0.8964], ["W", "4c", 0.2512, 0.25, 0.5784], ["S", "4c", 0.2085, 0.25, 0.4098], ["S", "4c", 0.4677, 0.25, 0.6066], ["S", "8d", 0.1618, 0.0034, 0.6492]], "relaxed_in": "r²SCAN+rVV10", "starting_structure": "a measured one from the Crystallography Open Database"}, "ground_state": {"method": "r²SCAN+rVV10", "program": "dft", "energy_above_hull_meV_per_atom": 0, "magnetic_order": "none"}, "notes_on_the_results": {"notes": ["Of the 2.48 that the ions add to the mean permittivity, 0.44 comes from the vibration at 68 cm⁻¹ (kinetic energy 48% Cs, 32% S and 20% W), 0.32 from that at 64 cm⁻¹ (57% Cs and 36% S) and 0.32 from that at 79 cm⁻¹ (50% S, 32% Cs and 18% W). The lowest vibration that adds 0.1 or more is at 49 cm⁻¹ (62% Cs and 34% S), and adds 0.11. The polar vibrations' mean frequency, weighted by what each adds and taken over inverse squares, is 72 cm⁻¹. That leaves out those under 47 cm⁻¹, which together add only 0.03.", "The lowest optical vibration's kinetic energy is 52% Cs, 26% S and 21% W, and the highest one's 96% S.", "The structure's symmetry forbids piezoelectricity."]}, "run_times": {"this_property": ["r²SCAN+rVV10 finite-difference Γ-point phonons with their ground state (28 atoms, 24 k-points): 3.4 min on 16 vCPUs (AMD EPYC).", "r²SCAN DFPT permittivity and Born charges with their ground state (28 atoms, 24 k-points, further k-points of its own for the field's response): 51 s on 16 vCPUs (AMD EPYC).", "Together these used 69 vCPU-minutes."]}}